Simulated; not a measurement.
{"formula": "C10H8Cl4N2Re", "space_group": "Pc", "property": "relaxed structure and formation energy", "method": {"name": "r²SCAN+rVV10", "program": "dft", "known_error": "On molecular and organic crystals with hydrogen in our tests, none with a Hubbard U, it put 14 formation energies 0.1 eV per atom below their measured enthalpies, and made volumes 5% too small, on average. Its competing phases and elements may have used any of our builds. Put on one zero, their energies agreed within 0.13 meV per atom in nine of ten, but about one magnetic run in fifty ended in another state."}, "notes": ["The values with spin–orbit coupling rest on a further run, with no atom moved and the spins started along c. All the others leave it out.", "The hull is built from a list of measured and predicted phases of these elements, in the same method. Most of those were relaxed by a learned potential and then loosely by DFT, which in a few left the potential's cell as it was.", "In our tests the cohesive energies of 22 transition metals missed by 0.4 eV per atom on average, and a compound carries its elements' errors in proportion.", "The formation energy leaves out zero-point energy, which matters with so much hydrogen.", "The cohesive energy is relative to free atoms, and not to free molecules.", "An organic compound can lie far above the hull and still keep, since its bonds change only over high barriers.", "The groups are judged by their atoms' distances, and leave out bonds to metals.", "A label such as N1 counts that element's sites, in the structure's order.", "The formation energy is relative to N₂ molecules, H₂ molecules, hcp Re, graphite and Cl₂ molecules.", "Our list of phases has no other structure of this formula, so none was compared.", "Its gap is called direct or indirect in the zone of the magnetic cell, which is twice as large as the crystal's primitive cell and folds its bands.", "Without a U, the gap in r²SCAN+rVV10 of a compound with moments on an open d shell can be several times too narrow.", "With spin–orbit coupling a gap in r²SCAN+rVV10 is usually too narrow, so it needn't be nearer the real one than the gap without.", "The magnetic orders were compared without spin–orbit coupling, which is strong on Re, and can change which is lowest.", "r²SCAN+rVV10 can choose the wrong magnetic order, or give one to a crystal that really has none."], "caution": "Some of these results are doubtful; see the notes after them.", "structure": {"cell": {"a": 8.159, "b": 6.658, "c": 12.797, "beta": 113.38}, "sites": [["N", "2a", 0, 0.0367, 0], ["N", "2a", 0.0024, 0.3759, 0.8945], ["H", "2a", 0.1502, 0.3995, 0.3618], ["H", "2a", 0.1435, 0.1916, 0.606], ["H", "2a", 0.5543, 0.3501, 0.7995], ["H", "2a", 0.5522, 0.0808, 0.8759], ["H", "2a", 0.5719, 0.2334, 0.4811], ["H", "2a", 0.581, 0.3279, 0.2126], ["H", "2a", 0.8757, 0.3751, 0.5999], ["H", "2a", 0.886, 0.2014, 0.2411], ["Re", "2a", 0.2222, 0.2021, 1.0012], ["C", "2a", 0.0107, 0.1357, 0.5569], ["C", "2a", 0.0165, 0.4502, 0.3454], ["C", "2a", 0.6815, 0.0188, 0.9276], ["C", "2a", 0.6845, 0.4072, 0.8115], ["C", "2a", 0.6928, 0.1584, 0.4869], ["C", "2a", 0.6994, 0.4123, 0.2621], ["C", "2a", 0.8382, 0.3032, 0.8778], ["C", "2a", 0.8368, 0.1148, 0.9356], ["C", "2a", 0.8598, 0.2364, 0.5526], ["C", "2a", 0.8675, 0.3412, 0.2782], ["Cl", "2a", 0.2032, 0.0224, 0.8397], ["Cl", "2a", 0.2155, 0.389, 0.1549], ["Cl", "2a", 0.4328, 0.02, 0.6228], ["Cl", "2a", 0.4367, 0.4139, 0.9826]], "relaxed_in": "r²SCAN+rVV10", "before_relaxation": {"source": "a measured one from the Crystallography Open Database", "space_group": "Pc", "cell": {"a": 8.195, "b": 6.737, "c": 13.044, "beta": 113.02}, "sites": [["N", "2a", 0, 0.0393, 0], ["N", "2a", 0.0008, 0.3734, 0.894], ["H", "2a", 0.1234, 0.4068, 0.3547], ["H", "2a", 0.1235, 0.1806, 0.6002], ["H", "2a", 0.5754, 0.3466, 0.7991], ["H", "2a", 0.576, 0.0679, 0.8845], ["H", "2a", 0.597, 0.2223, 0.485], ["H", "2a", 0.6001, 0.3571, 0.216], ["H", "2a", 0.8734, 0.3442, 0.594], ["H", "2a", 0.8771, 0.2351, 0.2445], ["Re", "2a", 0.22, 0.2048, 1], ["C", "2a", 0.0122, 0.1295, 0.5571], ["C", "2a", 0.012, 0.4563, 0.3439], ["C", "2a", 0.6865, 0.0169, 0.9293], ["C", "2a", 0.6865, 0.3982, 0.8106], ["C", "2a", 0.6988, 0.1561, 0.4887], ["C", "2a", 0.7013, 0.4259, 0.2608], ["C", "2a", 0.8379, 0.2999, 0.8773], ["C", "2a", 0.8386, 0.1132, 0.9366], ["C", "2a", 0.8627, 0.2284, 0.553], ["C", "2a", 0.8655, 0.3534, 0.2778], ["Cl", "2a", 0.2026, 0.0239, 0.844], ["Cl", "2a", 0.2088, 0.389, 0.1484], ["Cl", "2a", 0.4294, 0.0089, 0.6197], ["Cl", "2a", 0.4294, 0.4155, 0.9804]]}}, "values": {"formation_energy_eV_per_atom": -0.233, "energy_above_hull_meV_per_atom": 215, "cohesive_energy_eV_per_atom": 4.98, "band_gap_eV": 1.53, "gap_is_direct": true, "least_direct_gap_eV": 1.53, "density_g_per_cm3": 2.52, "volume_Å3_per_atom": 12.76, "magnetic_order": "antiferromagnetic", "kind_of_order_is_decided_in_this_method": true, "net_moment_μB_per_formula_unit": 0.0, "formation_energy_with_spin_orbit_eV_per_atom": -0.231, "band_gap_with_spin_orbit_eV": 1.4, "covalent_groups_of_non_metals_per_formula_unit": {"C10H8N2": 1}, "dimensions_of_bonding": 0, "is_polar": true, "nearest_neighbours_Å": {"H–C": 1.08, "N–C": 1.34, "N–Re": 2.12, "Re–Cl": 2.33}, "neighbours": {"N1 and N2": "2 C at 1.34 to 1.36 Å (119 to 120° apart) and 1 Re at 2.12 Å", "H1, H2, H3, H4, H5, H6, H7 and H8": "1 C at 1.08 Å", "Re": "2 N at 2.12 Å (77° apart) and 4 Cl (2 at 2.33, 1 at 2.34 and 1 at 2.35 Å) [ReN₂Cl₄ octahedron, angles 77 to 95°]", "C1 and C2": "1 H at 1.08 Å, 1 N at 1.34 Å and 1 C at 1.38 Å (N–C–C 122°)", "C3, C4, C5, C6, C9 and C10": "1 H at 1.08 Å and 2 C at 1.38 to 1.39 Å (C–C–C 119°)", "C7 and C8": "1 N at 1.36 Å and 2 C at 1.39 to 1.46 Å", "Cl1, Cl2, Cl3 and Cl4": "1 Re at 2.33 to 2.35 Å"}, "lowest_mixture_of_other_formulas": [{"formula": "C", "share_of_atoms": 0.39}, {"formula": "(NH4)2ReCl6", "space_group": "Fm-3m", "share_of_atoms": 0.34, "formation_energy_eV_per_atom": -0.813, "structure_is_from": "the Materials Project"}, {"formula": "NH4Cl", "space_group": "P-43m", "share_of_atoms": 0.24, "formation_energy_eV_per_atom": -0.706, "structure_is_from": "the Materials Project"}, {"formula": "Re2C", "space_group": "P6_3/mmc", "share_of_atoms": 0.03, "formation_energy_eV_per_atom": -0.104, "structure_is_from": "the Materials Project"}], "energy_above_that_mixture_meV_per_atom": 215}, "measured": ["Measured at an unlisted temperature: a = 8.195 Å, b = 6.737 Å, c = 13.044 Å and β = 113.02° (Chem.Commun., 2011; COD 7106336). The relaxed volume is 3.7% smaller. In the measured cell, the relaxed fractional coordinates put every atom but H within 0.10 Å of its measured place, and every H within 0.25 Å. A measured place of H is often rough, above all where it was found with X-rays, which hardly see H and put it too near the atom that it is bonded to."], "notes_on_the_results": {"notes": ["DFT reaches this structure both by itself and after a learned potential has taken the relaxation's first steps. No distortion of lower symmetry was looked for, except any that an order of spins or orbitals brings, so the crystal may be unstable against one.", "The strongest bonds, judged by their lengths, form separate ReC₁₀N₂H₈Cl₄ groups, and the shortest contact between those is H–Cl at 2.60 Å. Between atoms other than H it is C–C at 3.36 Å.", "Its band edges weren't searched for again with spin–orbit coupling, so its gap with that may be too wide."]}, "run_times": {"relaxation_and_ground_state": ["The learned potential PET-MAD, first guess at the structure, which DFT may not use (50 atoms): 37 s on 4 vCPUs (AMD EPYC).", "r²SCAN+rVV10 single point, 21 runs: from 5 s (50 atoms, 12 k-points, light settings) to 24 s (50 atoms, 18 k-points, spin-polarised) on 16 vCPUs, summing to 5.3 min.", "r²SCAN+rVV10 relaxation, 5 runs (spin-polarised): from 28 s (50 atoms, 12 k-points, 8 steps) to 2.4 min (100 atoms, 36 k-points, 2 steps) on 16 vCPUs, summing to 6.1 min.", "r²SCAN+rVV10 single point with band energies, 3 runs (100 atoms, spin-polarised): from 51 s (9 k-points, bands at 8 k-points) to 5.5 min (36 k-points, bands at 34 k-points) on 16 vCPUs, summing to 7.9 min.", "r²SCAN+rVV10+SOC single point with band energies (100 atoms, 9 k-points, bands at 8 k-points): 2.5 min on 16 vCPUs (AMD EPYC).", "Together these used 5.9 vCPU-hours."]}}